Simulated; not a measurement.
{"formula": "SrIn3Ga", "space_group": "I4mm", "property": "Bader charges", "method": {"name": "r²SCAN, with Bader's analysis of the density", "program": "our DFT code", "known_error": "In our tests on over 100 crystals, our DFT code's and VASP's mean charges of an element differed by 0.01 e in the median, and by about 0.3 e at most, in perchlorates, where our DFT code's match a calculation with all the electrons."}, "notes": ["Sites are numbered by element in the order of the structure's list, and are given only where an element's atoms differ by 0.05 e or more.", "A Bader charge is not an oxidation state: in a salt it's usually smaller, and in an alloy it also counts how the atoms share the space.", "Our own script averages the atoms' charges, and gives any maximum of the density on a bond between two like atoms of a non-metal or metalloid to those atoms.", "Electrons between the atoms, as in an electride, count as an atom's unless the density has a maximum there."], "structure": {"cell": {"a": 4.801, "c": 11.68}, "sites": [["Sr", "2a", 0, 0, 0], ["In", "2a", 0, 0, 0.3883], ["In", "4b", 0, 0.5, 0.2411], ["Ga", "2a", 0, 0, 0.614]], "relaxed_in": "r²SCAN", "starting_structure": "a calculated one from the Alexandria database"}, "values": {"mean_charges_e": {"Sr": 1.41, "In": -0.3, "Ga": -0.51}, "charges_of_unlike_sites_e": {"In1": -0.48, "In2": -0.21}, "mean_basin_volumes_Å3": {"Sr": 22.0, "In": 29.1, "Ga": 25.2}}, "ground_state": {"method": "r²SCAN", "program": "our DFT code", "energy_above_hull_meV_per_atom": 8, "magnetic_order": "none"}, "run_times": {"this_property": ["Our DFT code, r²SCAN single point with Bader charges (5 atoms, 864 k-points): 31 s on 4 vCPUs (AMD EPYC)."]}}